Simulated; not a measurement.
{"formula": "CaAl2Si2O8", "space_group": "P-1", "property": "Seebeck coefficient against doping and temperature", "of": {"carriers": "electrons"}, "method": {"name": "Boltzmann equation at a constant relaxation time, on r²SCAN's bands with spin–orbit coupling", "program": "The DFT code and BoltzTraP2 26.3.1", "known_error": "In our only tests with gaps over 1 eV in r²SCAN, on three oxides and TiCoSb, whose gaps reach 2.2 eV, it fell short of all 14 measured coefficients, typically by a third. Our checks add no k-points between the lines that a note describes, so a value can occasionally be off by several times what they show, above all where many bands cross near an edge, as in a supercell."}, "notes": ["Each mass is that of one parabolic band with as many electrons and the same conductivity or Seebeck coefficient.", "The values without an axis are for grains of all orientations side by side. In so low a symmetry the axes are the conductivity's principal ones, which are found anew at each doping and temperature.", "While one sign of carrier conducts, the coefficient depends on how the relaxation time changes with energy, and not on its length. The second set of values has scattering in proportion to the density of states, which in doped crystals missed measurements by more, nearly always falling short, and sometimes had the wrong sign.", "The highest power factor is sought among the dopings of 10¹⁷ to 10²¹ per cm³ that give the coefficient the carriers' own sign, and leave the Fermi level within 0.5 eV of the gap.", "Doping only moves the Fermi level in the static crystal's bands, which is crude at 10²¹ per cm³. Phonon drag and polarons are left out, and whether the crystal can be so doped or so heated isn't calculated.", "The remaining notes are on the crystal's structure and ground state.", "The gap in r²SCAN is typically 20 to 30% too narrow, by our tests."], "caution": "Some of these results are doubtful; see the notes after them.", "structure": {"cell": {"a": 8.149, "b": 8.765, "c": 9.474, "alpha": 89.68, "beta": 82.3, "gamma": 84.89}, "sites": [["Ca", "2i", 0.1892, 0.0816, 0.0767], ["Ca", "2i", 0.2677, 0.4224, 0.5], ["Al", "2i", 0.0238, 0.7778, 0.555], ["Al", "2i", 0.1114, 0.7278, 0.0475], ["Al", "2i", 0.3802, 0.4324, 0.8101], ["Al", "2i", 0.4997, 0.0598, 0.3112], ["Si", "2i", 0.0016, 0.4458, 0.2061], ["Si", "2i", 0.1064, 0.07, 0.706], ["Si", "2i", 0.4044, 0.7607, 0.4459], ["Si", "2i", 0.4762, 0.7462, 0.9544], ["O", "2i", 0.0066, 0.0651, 0.331], ["O", "2i", 0.0088, 0.7002, 0.8982], ["O", "2i", 0.026, 0.12, 0.8703], ["O", "2i", 0.0664, 0.3778, 0.3531], ["O", "2i", 0.089, 0.2071, 0.5901], ["O", "2i", 0.1337, 0.5592, 0.1377], ["O", "2i", 0.1828, 0.4658, 0.7539], ["O", "2i", 0.2282, 0.6983, 0.5108], ["O", "2i", 0.2924, 0.8255, 0.0217], ["O", "2i", 0.295, 0.0102, 0.7122], ["O", "2i", 0.3725, 0.9148, 0.3596], ["O", "2i", 0.3955, 0.2802, 0.9289], ["O", "2i", 0.4329, 0.1314, 0.1536], ["O", "2i", 0.4455, 0.5958, 0.8723], ["O", "2i", 0.4748, 0.2154, 0.4325], ["O", "2i", 0.4974, 0.3887, 0.6414]], "relaxed_in": "r²SCAN", "starting_structure": "a calculated one from the Materials Project"}, "values": {"net_doping_per_cm3": [1e+18, 1e+19, 1e+20, 1e+21], "seebeck_coefficient_microvolt_per_K": {"300 K": [-398, -207, -65, null], "600 K": [-488, -292, -120, null], "900 K": [-541, -344, -161, null]}, "seebeck_coefficient_with_scattering_by_density_of_states_microvolt_per_K": {"300 K": [-353, -167, -42, null], "600 K": [-441, -247, -84, null], "900 K": [-493, -297, -120, null]}, "seebeck_coefficient_by_axis_microvolt_per_K": {"best conducting": {"300 K": [-397, -207, -65, null], "600 K": [-488, -292, -120, null], "900 K": [-541, -344, -161, null]}, "second": {"300 K": [-398, -207, -65, null], "600 K": [-487, -292, -119, null], "900 K": [-541, -344, -162, null]}, "third": {"300 K": [-398, -207, -65, null], "600 K": [-488, -292, -119, null], "900 K": [-541, -344, -161, null]}}, "conductivity_over_relaxation_time_1e18_per_ohm_m_s": {"300 K": [0.059, 0.58, 5.7, null], "600 K": [0.057, 0.57, 5.6, null], "900 K": [0.056, 0.56, 5.5, null]}, "conductivity_over_relaxation_time_by_axis_1e18_per_ohm_m_s": {"best conducting": {"300 K": [0.06, 0.59, 5.8, null], "600 K": [0.058, 0.58, 5.7, null], "900 K": [0.057, 0.57, 5.6, null]}, "second": {"300 K": [0.058, 0.58, 5.6, null], "600 K": [0.057, 0.57, 5.5, null], "900 K": [0.056, 0.56, 5.4, null]}, "third": {"300 K": [0.058, 0.58, 5.6, null], "600 K": [0.057, 0.56, 5.5, null], "900 K": [0.055, 0.55, 5.4, null]}}, "fermi_level_above_the_conduction_band_bottom_eV": {"300 K": [-0.05, 0.02, 0.16, null], "600 K": [-0.16, -0.04, 0.15, null], "900 K": [-0.29, -0.11, 0.12, null]}, "conductivity_mass_in_electron_masses": {"300 K": [0.48, 0.48, 0.5, null], "600 K": [0.49, 0.49, 0.51, null], "900 K": [0.5, 0.5, 0.51, null]}, "seebeck_mass_in_electron_masses": {"300 K": [0.47, 0.47, 0.48, null], "600 K": [0.48, 0.48, 0.48, null], "900 K": [0.48, 0.48, 0.49, null]}, "highest_power_factor_over_relaxation_time_1e10_W_per_m_K2_s": {"300 K": 2.9, "600 K": 8.0, "900 K": 15}, "doping_at_that_power_factor_per_cm3": {"300 K": 3e+19, "600 K": 8e+19, "900 K": 2e+20}, "seebeck_coefficient_at_that_power_factor_microvolt_per_K": {"300 K": -133, "600 K": -134, "900 K": -131}, "gap_of_these_bands_eV": 5.61}, "ground_state": {"method": "r²SCAN", "program": "dft", "energy_above_hull_meV_per_atom": 4, "magnetic_order": "none"}, "notes_on_the_results": {"notes": ["The bands have a gap of 5.61 eV, against a gap of 5.61 eV without spin–orbit coupling.", "Within 0.3 eV of their bottom, the conduction bands have minima at Γ (one valley).", "The sums count the calculated bands' states within 1.2 eV of the band edges, with BoltzTraP2's limit on the Fermi function's argument (fd._FD_XMAX) set to 60. For the second set, our script finds the mean squared velocity at each energy in bins of 0.005 meV, on up to eight randomly shifted k-meshes.", "BoltzTraP2 interpolated the bands from 866 k-points that symmetry leaves distinct, and misses further points near the edges by about 1 meV. The crystal's lattice planes lie up to 9.4 Å apart, so each k-point near a band edge was put on a line of 16 across the zone, at right angles to those planes. As a check, the sums were repeated with lines of half as many, and with a Fourier series that is smoother from one line to the next, each time with other random shifts. That changes the given tables of Seebeck coefficients and conductivities by 2% or less, with a coefficient's size taken as at least 86 μV/K and at most 500.", "A null Seebeck coefficient at one doping is where the Fermi level would lie over 0.5 eV beyond the gap, which wasn't calculated."]}, "run_times": {"this_property": ["r²SCAN+SOC single point with band energies, 3 runs (52 atoms, 16 k-points): from 65 s (bands at 31 k-points) to 2.7 min (bands at 94 k-points) on 16 vCPUs (AMD EPYC), summing to 5.5 min.", "r²SCAN+SOC single point with band energies, 5 runs (52 atoms, 16 k-points): from 4.5 min (bands at 144 k-points) to 12 min (bands at 145 k-points) on 16 vCPUs (Intel Xeon), summing to 43 min.", "BoltzTraP2, band interpolation and Boltzmann transport, 3 runs (52 atoms, 27 bands): from 19 s (434 irreducible k-points) to 25 s (866 irreducible k-points) on 4 vCPUs (AMD EPYC), summing to 68 s.", "BoltzTraP2, band interpolation and search for valleys (52 atoms, 27 bands, 150 irreducible k-points): 3 s on 4 vCPUs (Intel Xeon).", "Together these used 13 vCPU-hours."]}}